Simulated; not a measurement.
{"formula": "Eu5O4(SeO3)2I3", "space_group": "C2/m", "property": "relaxed structure and formation energy", "method": {"name": "r²SCAN", "program": "our DFT code", "known_error": "On oxides and halides in our tests, it missed measured formation enthalpies by 0.07 eV per atom and volumes by 1% on average. Its competing phases and elements may have used any of our builds. Put on one zero, their energies agreed within 0.13 meV per atom in nine of ten, but about one magnetic run in fifty ended in another state."}, "notes": ["The values with spin–orbit coupling rest on a further run, with no atom moved and the spins started along c. All the others leave it out. In our tests on six compounds, our DFT code and VASP differed by 0.01 eV per atom on average in the coupling's effect on the formation energy.", "The hull is built from a list of measured and predicted phases of these elements, in the same method. Most of those were relaxed by a learned potential and then loosely by DFT, which in a few left the potential's cell as it was.", "A label such as Eu1 counts that element's sites, in the structure's order.", "Our list of phases has no other structure of this formula, so none was compared.", "r²SCAN can make the volume of a compound of divalent Eu 5% too small. It also binds trivalent Eu too weakly, by about 0.6 eV for each Eu atom beyond its usual error, in our test against measurement.", "r²SCAN can choose the wrong magnetic order in a metal."], "caution": "Some of these results are doubtful; see the notes after them.", "values": {"formation_energy_eV_per_atom": -2.235, "energy_above_hull_meV_per_atom": 0, "cohesive_energy_eV_per_atom": 4.64, "band_gap_eV": 0.0, "states_at_fermi_level_per_eV_per_atom": 0.55, "unenhanced_sommerfeld_coefficient_mJ_per_K2_per_mol_of_atoms": 1.29, "density_g_per_cm3": 6.28, "volume_Å3_per_atom": 19.28, "magnetic_order": "ferromagnetic", "kind_of_order_is_decided_in_this_method": false, "net_moment_μB_per_formula_unit": 30.0, "formation_energy_with_spin_orbit_eV_per_atom": -2.248, "band_gap_with_spin_orbit_eV": 0.0, "states_at_fermi_level_with_spin_orbit_per_eV_per_atom": 0.74, "dimensions_of_bonding": 3, "is_polar": false, "nearest_neighbours_Å": {"Se–O": 1.67, "Eu–O": 2.28, "Eu–I": 3.35}, "neighbours": {"Eu1": "8 O (4 at 2.37 and 4 at 2.54 Å) [EuO₈ cube]", "Eu2": "8 O (4 at 2.30 to 2.36, 2 at 2.70 and 2 at 3.13 Å) and 1 I at 3.35 Å [1 more O at 3.65 Å]", "Eu3": "5 O (1 at 2.28, 2 at 2.29 and 2 at 2.43 Å) and 3 I (2 at 3.39 and 1 at 3.59 Å) [EuO₅I₃ square antiprism]", "Se": "3 O (1 at 1.67 and 2 at 1.73 Å) [SeO₃ trigonal pyramid]", "I1": "2 Eu at 3.59 Å (180° apart)", "I2": "3 Eu (1 at 3.35 and 2 at 3.39 Å)", "O1": "1 Se at 1.67 Å and 3 Eu (1 at 2.28 and 2 at 3.13 Å)", "O2": "1 Se at 1.73 Å and 3 Eu (1 at 2.43, 1 at 2.54 and 1 at 2.70 Å)", "O3": "4 Eu at 2.29 to 2.37 Å"}, "shortest_distances_of_other_pairs_Å": {"Eu–Se": 3.29, "Eu–Eu": 3.61}, "lowest_mixture_of_other_formulas": [{"formula": "EuOI", "space_group": "P4/nmm", "share_of_atoms": 0.45, "formation_energy_eV_per_atom": -2.483, "structure_is_from": "the Materials Project"}, {"formula": "Eu2(SeO3)3", "space_group": "P-1", "share_of_atoms": 0.35, "formation_energy_eV_per_atom": -1.774, "structure_is_by_analogy": true}, {"formula": "Eu2O2(SeO3)", "space_group": "Aem2", "share_of_atoms": 0.2, "formation_energy_eV_per_atom": -2.352, "structure_is_by_analogy": true}], "energy_above_that_mixture_meV_per_atom": -27}, "structure": {"cell": {"a": 12.669, "b": 5.546, "c": 11.007, "beta": 94.42}, "sites": [["Eu", "2a", 0, 0, 0], ["Eu", "4i", 0.2959, 0, 0.0952], ["Eu", "4i", 0.3841, 0, 0.7878], ["Se", "4i", 0.0758, 0, 0.7207], ["I", "2d", 0, 0.5, 0.5], ["I", "4i", 0.1986, 0, 0.3698], ["O", "4i", 0.2034, 0, 0.7728], ["O", "8j", 0.0379, 0.2364, 0.8108], ["O", "8j", 0.1475, 0.2509, 0.0533]], "relaxed_in": "r²SCAN", "before_relaxation": {"source": "a guess, made by putting other elements into another crystal's structure, and relaxing or resizing it with learned potentials", "space_group": "C2/m", "cell": {"a": 12.645, "b": 5.561, "c": 11.174, "beta": 91.23}, "sites": [["Eu", "2a", 0, 0, 0], ["Eu", "4i", 0.2916, 0, 0.0939], ["Eu", "4i", 0.394, 0, 0.7911], ["Se", "4i", 0.0901, 0, 0.7258], ["I", "2d", 0, 0.5, 0.5], ["I", "4i", 0.1858, 0, 0.3622], ["O", "4i", 0.2149, 0, 0.7802], ["O", "8j", 0.0471, 0.2365, 0.8137], ["O", "8j", 0.1444, 0.2496, 0.0527]]}}, "notes_on_the_results": {"notes": ["DFT reaches this structure both by itself and after a learned potential has taken the relaxation's first steps. No distortion of lower symmetry was looked for, except any that an order of spins or orbitals brings, so the crystal may be unstable against one.", "The states at the Fermi level are averaged over about 0.1 eV. Its bands overlap so little that this average may be what gives it most of them, so they and the Sommerfeld coefficient are only rough.", "Through its 8 O, Eu1 shares edges with 10 Eu and 2 Se. Through its 1 I and 8 O, Eu2 shares faces with 2 Eu, edges with 7 Eu and 2 Se, and corners with 2 Eu. Through its 3 I and 5 O, Eu3 shares faces with 2 Eu, edges with 4 Eu, and corners with 3 Eu and 3 Se. Through its 3 O, Se shares edges with 3 Eu, and corners with 3 Eu.", "The formation energy is relative to distorted bcc Eu (antiferromagnetic in r²SCAN), trigonal Se, solid I₂ and O₂ molecules.", "Its Eu has a moment of about 6 μB, which marks it as trivalent, or nearly so. The real trivalent ion has no moment in its ground state, since its orbital moment, which is left out here, cancels its spin. r²SCAN also puts its one empty majority-spin 4f level at or just above the Fermi level, which closes any real gap or makes it far too narrow.", "The magnetic order is undecided, since the lowest states are too close to rank with confidence.", "Any gap is under 0.05 eV, as the valence and conduction bands touch or nearly do. r²SCAN puts europium's filled 4f states too high, which often closes a gap, and then makes its magnetic order unreliable. In that functional the crystal's electrons nearly fill whole bands, so the real one may well be a semiconductor.", "Spin–orbit coupling's change in the states at the Fermi level is so large that it may come from a sharp peak in the density of states, and is then unreliable."]}, "run_times": {"relaxation_and_ground_state": ["The learned potential PET-OMat, first guess at the structure, which DFT may not use (20 atoms): 7 s on 4 vCPUs (AMD EPYC).", "Our DFT code, r²SCAN single point, 2 runs (20 atoms, 24 k-points, spin-polarised): 44 to 45 s each on 4 vCPUs (Intel Xeon).", "Our DFT code, r²SCAN single point, 41 runs (spin-polarised): from 13 s (20 atoms, 60 k-points, light settings) to 12 min (80 atoms, 96 k-points) on 16 vCPUs, summing to 37 min.", "Our DFT code, r²SCAN relaxation, 2 runs (20 atoms, spin-polarised): 51 s (50 k-points, 6 steps) and 99 s (108 k-points, 7 steps) on 16 vCPUs (Intel Xeon).", "Our DFT code, r²SCAN single point with band energies, 2 runs (20 atoms, 384 k-points, spin-polarised): 1.9 min (bands at 16 k-points) and 2.4 min (bands at 164 k-points) on 16 vCPUs.", "Our DFT code, r²SCAN single point with density of states (20 atoms, 60 k-points, 480-point k-mesh for the density of states, spin-polarised): 68 s on 16 vCPUs (Intel Xeon).", "Our DFT code, r²SCAN+SOC single point with density of states (20 atoms, 60 k-points, 480-point k-mesh for the density of states): 3.7 min on 16 vCPUs (Intel Xeon).", "Together these used 13 vCPU-hours."]}}